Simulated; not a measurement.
{"formula": "PbSe2", "space_group": "Pa-3", "property": "point defect", "of": {"defect": "O on Se's site"}, "method": {"name": "HSE06 supercell at one k-point, with the atoms held where r²SCAN+rVV10 left them after a search in PBEsol, and corrected for its size", "program": "VASP 6.6.1, with our DFT code for the band gap and the permittivities, and pydefect 0.10.1 for the correction"}, "notes": ["Charges from +2 to −2 were calculated, in a supercell of 48 atoms whose images lie 12.4 Å apart. There, at one mean-value k-point, away from Γ, VASP relaxed 17 defect structures with PBEsol, and then, with r²SCAN+rVV10, the best at each charge that the defect held. A relaxation stops, often at its first step in the second functional, once it is predicted to gain under 4 meV more in the first or 8 meV in the second, and that gain is counted. One that runs out of steps may have up to 50 meV left. The size correction (after Kumagai and Oba) uses a static permittivity of 24.", "An electron that might trap itself beside it wasn't sought. Only the nearest neighbours are listed, so longer bonds may be left out.", "The remaining notes are on the crystal's structure and ground state.", "The ground state's two gaps alone don't show whether spin–orbit coupling has inverted the bands.", "Without spin–orbit coupling, the gap in r²SCAN+rVV10 of a compound of Pb, Bi or Po can be far wider than the real one, as it is in PbTe and Bi₂Te₃.", "With spin–orbit coupling a gap in r²SCAN+rVV10 is usually too narrow, unless the bands are inverted, so it needn't be nearer the real one than the gap without."], "caution": "Some of these results are doubtful; see the notes after them.", "values": {"host_band_gap_eV": 0.92, "stable_charges": null, "transition_levels": [{"charges": "0/-1", "above_valence_band_eV": null, "below_conduction_band_eV": null}, {"charges": "-1/-2", "above_valence_band_eV": null, "below_conduction_band_eV": null}]}, "structure": {"cell": {"a": 7.179}, "sites": [["Pb", "4a", 0, 0, 0], ["Se", "8c", 0.4048, 0.4048, 0.4048]], "relaxed_in": "r²SCAN+rVV10", "starting_structure": "a calculated one from the Open Quantum Materials Database"}, "ground_state": {"method": "r²SCAN+rVV10", "program": "our DFT code", "energy_above_hull_meV_per_atom": 67, "magnetic_order": "none"}, "repeats": [{"of": "the study of a defect in HSE06", "report": ["Where the record gives no value, any figure that this repeat has for it isn't a value either.", "Our DFT code repeated one HSE06 run for each charge that counts, on the structure that was picked from VASP's runs, with its own PAW files. Counting from the valence-band top, it has (0/−1) not settled (not settled); (−1/−2) not settled (not settled). VASP's values are in brackets. The gap, the step from the supercell's k-point to the true valence-band top and the permittivity weren't repeated. Our DFT code's orbitals weren't examined, so VASP's runs decide which states count."], "run_times": {"this_calculation": ["Our DFT code, HSE06 single point, 2 runs (48 atoms, 1 k-point): 66 s and 85 s (charged cell) on 16 vCPUs (AMD EPYC).", "pydefect, finite-size charge corrections: 3 s on 4 vCPUs (AMD EPYC).", "Our DFT code, r²SCAN+rVV10 single point with band energies (12 atoms, 54 k-points, bands at 26 k-points): 20 s on 4 vCPUs (AMD EPYC).", "Together these used 42 vCPU-minutes."]}}], "notes_on_the_results": {"notes": ["VASP then ran HSE06 on one of the defect's structures and on the perfect cell, with the atoms held. Those are the states that were stable in r²SCAN or might become so, and the hybrid hasn't tested any other charge. The valence-band top is the perfect cell's highest level, moved by r²SCAN's step from its k-point to the true top, and the gap of 0.9 eV is HSE06's by our DFT code. These values leave out spin–orbit coupling, which narrows the ground state's gap by 0.44 eV.", "As the Fermi level rises through the gap, the defect's charge seems to go from 0 to −1, then −2. (0/−1) isn't settled: at a charge of 0, a further hole may well be held like the one before it, but this method can't show by how much. (−1/−2) isn't settled: at a charge of −1, its hole might trap itself in so polar a crystal, and no distortion that would trap it was calculated. It isn't known whether the defect can turn positive.", "Counting from the valence-band top, the study from r²SCAN+rVV10's energies, in the same gap, has (0/−1) not settled; (−1/−2) not settled. Not all of that study's levels are settled.", "At a charge of −2, it has 3 Pb at 2.27 to 2.31 Å, where Se had 1 Se at 2.37 Å (of which 1 Se is now 3.50 Å away), and lies 1.4 Å off the site, and 2 Pb atoms have moved 0.8 to 0.9 Å towards the defect's site.", "The remaining notes are on the crystal's structure and ground state.", "Another structure of this formula, one from the Materials Project in space group I4/mcm, lies 37 meV per atom below the crystal."], "on_the_method": {"known_error": "This sort of defect wasn't checked systematically, but donors' levels deeper than 0.1 eV were 0.3 eV from measured ones on average, and anion vacancies' 0.5 eV."}}, "run_times": {"this_property": ["Our DFT code, r²SCAN single point, 2 runs (12 atoms): 8 s (32 k-points) and 10 s (108 k-points) on 4 vCPUs (AMD EPYC).", "Our DFT code, r²SCAN single point with band energies, 3 runs (12 atoms, 54 k-points): from 10 s (bands at 7 k-points) to 17 s (bands at 36 k-points) on 4 vCPUs (AMD EPYC), summing to 40 s.", "Our DFT code, HSE06 single point with band energies (12 atoms, 54 k-points, bands at 2 k-points): 82 s on 16 vCPUs (AMD EPYC).", "Our DFT code, r²SCAN single point with band energies (12 atoms, 54 k-points, bands at 4 k-points): 8 s on 4 vCPUs (AMD EPYC).", "Our DFT code, r²SCAN DFPT Γ-point phonons, permittivity and Born charges with their ground state (12 atoms, 54 k-points, 6×6×6 k-mesh for the density and further k-points of its own for the field's response): 64 s on 16 vCPUs (AMD EPYC).", "pydefect, finite-size charge corrections, 17 runs: 2 to 3 s each on 4 vCPUs, summing to 41 s.", "Its runs, timed or not, include those on the perfect crystal, and the semilocal search for the defect's structures."]}}